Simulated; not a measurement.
{"material": "amorphous SiO₂/largely crystalline HfO₂ with an oxide layer of 75% Be and 25% Ce", "family": "dipole layers between amorphous silica and largely crystalline hafnia", "design": {"dopant": "Be", "codopant": "Ce", "share": 25}, "added_cations_1e14_per_cm2": {"Be": 5.44, "Ce": 1.81}, "method": "Learned potentials made this structure. NEP89 quenched the two films, and PET-MAD relaxed them, and then, with every mass set to 25 u, melted the middle of the stack at 5000 K, held it at 3200 K for 4.5 ps, cooled it to 1400 K in 9 ps and then to 100 K, and relaxed it. r²SCAN at 500 eV (PAW, Γ point, dipole correction) then relaxed it for up to 12 steps, towards 0.12 eV/Å. Atoms tagged 0 stayed where the potentials put them, and those tagged 2 moved as one body. The undoped stacks' and crystalline oxides' values were calculated beforehand in the DFT code, with the same PAW files. A threshold shift is the vacuum step of a blank, which is the same stack with a layer of HfO₂, less this stack's.", "check_against_measurements": "This method missed its check: for six elements, differences between mean shifts were 0.32 V off, where 0.25 was allowed and predicting no change gives 0.44. That supports a large change's direction, and not its size. The other quantities are unchecked. No measured shift was compared for Be. No measured shift was compared for Ce.", "limits": "There is no silicon channel, gate metal or fixed charge, and the layer was put at the interface by hand. The potentials have no explicit long-range electrostatics. PET-MAD's energies favour large dipoles more than r²SCAN's do, so it probably exaggerates differences between layers. The slab's free faces can set its gap. The melt's height is fixed by an assumed volume for each oxide, which the added thickness mostly repeats.", "note": "This is one small glass. Its step scatters from glass to glass by 0.6 to 1.2 V, depending on the layer, so only the mean of many is a prediction. A state's shares are as the DFT code divides it among the atoms, and another division would give other shares.", "zero_of_the_shifts": "The blank only adds HfO₂ to HfO₂, which should shift nothing, yet its vacuum step lies 0.26 ± 0.05 V from that of the stack with no layer, for an unknown cause. So the zero of these shifts is unsure by about that much, and those from the blank were mostly more negative than the measured ones. This layer's mean shift is negative from the blank and positive from the stack with no layer, so the calculation doesn't show which way it moves a threshold.", "threshold_shift_of_all_cells_V": {"mean": -0.1, "standard_error": 0.067, "cells": 124, "mean_from_the_stack_with_no_layer": 0.153}, "r2SCAN": {"vacuum_step_hafnia_less_silica_eV": -1.222, "slab_gap_eV": 1.026, "highest_filled_state_shares": {"O": 0.95, "Si": 0.0, "Hf": 0.05, "Ce": 0.0, "Be": 0.0}, "lowest_empty_state_shares": {"O": 0.04, "Si": 0.0, "Hf": 0.0, "Ce": 0.96, "Be": 0.0}, "threshold_shift_V": -0.474, "largest_force_left_eV_per_angstrom": 0.082, "dopants": {"Be": {"effective_coordination_number": 3.28, "oxygen_bond_angstrom": 1.574, "share_of_its_oxygens_on_Si": 0.31, "share_of_its_oxygens_on_Hf": 0.69}, "Ce": {"effective_coordination_number": 4.52, "oxygen_bond_angstrom": 2.221, "share_of_its_oxygens_on_Si": 0.55, "share_of_its_oxygens_on_Hf": 0.55}}, "Si_O_Si_bridges": 42, "oxygens_on_one_Si": 12, "O_O_bonds": 0}, "structure_from_the_learned_potentials": {"cell_angstrom": [10.5, 10.5, 28.0], "elements": "O O O O O Si Si O O O O O O O Si O O Si O O O Si Si Si Si O O Si O O O Si O Si O O O O O O O Si O O O Si O Si O O Si Si O O Si O Si O O Si Si O O O Si O Si O O Si O Si O O O O Hf Hf O Hf Hf O O O O O O O O Hf O O Hf Hf O Hf O Hf Hf O O O Hf O Hf Hf O Hf O Hf O O O O Hf O Hf Hf O Hf O Hf O Hf O O O O O O O O O O O O O O O Hf Hf Hf O O O Ce Be O O Be O Ce Be O O Be O O O Be Be O", "tags": "000100001100000111100001011101001111100100100110101111101101001110011110211212212211111222212122211111211222112122121222111211122212112221212112111111111111111111", "positions_angstrom": [[8.595, 2.858, 5.168], [7.49, 2.323, 7.478], [4.572, 2.184, 7.762], [3.846, 2.985, 12.928], [8.938, 7.068, 8.419], [7.246, 3.088, 6.069], [4.482, 1.883, 6.173], [7.182, 4.684, 6.351], [7.777, 2.963, 11.631], [4.572, 0.092, 9.518], [0.291, 10.341, 7.832], [3.583, 8.041, 5.716], [9.866, 8.601, 6.126], [5.073, 6.066, 6.28], [10.054, 2.414, 5.77], [0.553, 6.156, 12.571], [9.984, 4.178, 11.419], [4.64, 1.7, 9.35], [3.452, 2.444, 10.219], [5.875, 2.416, 5.489], [7.478, 7.368, 6.318], [3.532, 6.531, 6.32], [8.811, 2.454, 8.4], [4.017, 6.587, 10.83], [6.568, 6.095, 6.854], [8.645, 3.785, 9.237], [2.383, 9.447, 10.426], [4.824, 2.066, 13.906], [2.935, 6.519, 7.84], [3.568, 5.322, 9.866], [10.207, 0.818, 5.432], [3.209, 9.513, 6.304], [1.756, 1.598, 12.075], [8.938, 0.852, 15.72], [3.958, 5.273, 14.557], [3.138, 9.518, 12.987], [9.047, 1.176, 9.315], [2.65, 5.409, 5.506], [6.499, 6.269, 8.476], [6.014, 2.032, 10.141], [4.184, 0.282, 5.928], [2.167, 3.931, 6.047], [1.043, 5.523, 9.748], [8.343, 9.506, 7.945], [10.048, 2.59, 7.38], [7.684, 6.772, 9.484], [3.842, 0.923, 14.489], [9.527, 10.202, 8.842], [7.937, 5.676, 10.677], [0.786, 3.398, 5.344], [2.812, 2.744, 11.679], [2.267, 8.722, 11.882], [9.626, 9.421, 10.234], [4.422, 7.901, 9.892], [0.771, 5.145, 11.33], [2.064, 4.099, 7.682], [3.652, 9.265, 9.431], [2.695, 7.175, 11.633], [1.741, 9.798, 5.708], [8.511, 4.144, 10.794], [8.673, 8.107, 7.15], [3.147, 9.31, 7.906], [2.011, 4.186, 11.85], [4.961, 6.115, 12.024], [8.228, 9.189, 11.074], [3.262, 2.797, 5.642], [2.335, 5.307, 8.752], [7.291, 8.182, 10.184], [7.501, 0.131, 11.363], [6.836, 1.625, 11.5], [7.033, 7.898, 17.484], [0.245, 10.005, 6.242], [3.97, 2.744, 22.766], [5.084, 1.076, 17.14], [5.609, 4.646, 16.995], [1.528, 2.743, 22.826], [9.262, 1.138, 18.751], [2.677, 4.492, 22.4], [9.178, 7.992, 20.812], [3.888, 9.434, 14.939], [0.089, 6.242, 21.302], [9.218, 9.747, 22.762], [5.234, 6.256, 19.086], [9.644, 0.667, 14.298], [3.238, 3.886, 16.668], [7.379, 0.976, 18.244], [8.288, 9.945, 16.283], [9.218, 2.746, 22.764], [6.776, 2.744, 22.819], [2.676, 0.992, 22.399], [6.457, 0.995, 21.001], [4.427, 8.784, 16.921], [7.923, 4.494, 22.393], [3.904, 4.474, 18.617], [1.528, 9.74, 22.825], [0.091, 2.744, 21.296], [9.18, 1.0, 20.808], [1.422, 2.862, 17.177], [3.75, 1.048, 18.698], [10.416, 10.072, 19.075], [2.6, 5.996, 18.718], [10.256, 2.912, 18.982], [2.677, 7.991, 22.402], [1.406, 2.691, 15.029], [6.999, 5.81, 17.89], [5.339, 6.244, 21.292], [6.453, 4.495, 21.002], [7.924, 7.993, 22.394], [4.698, 7.722, 14.183], [6.45, 2.602, 17.198], [3.93, 0.995, 20.814], [7.826, 4.045, 18.436], [6.777, 6.245, 22.817], [3.97, 9.747, 22.771], [0.784, 6.399, 17.69], [3.928, 7.998, 20.815], [3.737, 8.028, 18.665], [7.926, 0.995, 22.391], [1.205, 0.993, 21.01], [0.092, 9.742, 21.295], [0.841, 4.843, 16.462], [8.681, 7.828, 16.097], [5.185, 2.785, 19.065], [5.339, 2.744, 21.293], [2.583, 2.898, 18.892], [7.887, 2.065, 15.9], [5.926, 9.685, 15.176], [1.203, 4.495, 21.014], [1.53, 6.242, 22.832], [3.973, 6.244, 22.768], [2.643, 9.761, 18.99], [6.778, 9.745, 22.82], [2.157, 7.91, 17.4], [5.199, 9.735, 19.136], [9.175, 4.5, 20.809], [3.926, 4.498, 20.812], [9.218, 6.243, 22.773], [10.306, 8.16, 17.188], [1.205, 7.988, 21.013], [1.224, 9.703, 17.484], [5.339, 9.745, 21.296], [6.258, 9.797, 17.254], [7.304, 7.449, 14.542], [6.455, 7.995, 21.003], [2.246, 1.035, 17.286], [1.25, 0.513, 13.817], [9.29, 4.349, 19.193], [8.622, 5.996, 16.788], [10.178, 5.782, 19.153], [4.609, 6.326, 13.512], [9.774, 7.507, 14.387], [1.943, 4.601, 14.42], [6.076, 8.27, 14.544], [1.849, 9.707, 15.447], [5.967, 1.542, 12.873], [4.559, 4.265, 15.707], [0.808, 8.86, 12.558], [8.663, 8.339, 12.333], [10.183, 1.14, 16.849], [8.435, 7.619, 13.584], [0.052, 7.596, 13.036], [5.366, 2.987, 15.147]]}, "structure_after_r2SCAN": {"cell_angstrom": [10.5, 10.5, 28.0], "elements": "O O O O O Si Si O O O O O O O Si O O Si O O O Si Si Si Si O O Si O O O Si O Si O O O O O O O Si O O O Si O Si O O Si Si O O Si O Si O O Si Si O O O Si O Si O O Si O Si O O O O Hf Hf O Hf Hf O O O O O O O O Hf O O Hf Hf O Hf O Hf Hf O O O Hf O Hf Hf O Hf O Hf O O O O Hf O Hf Hf O Hf O Hf O Hf O O O O O O O O O O O O O O O Hf Hf Hf O O O Ce Be O O Be O Ce Be O O Be O O O Be Be O", "tags": "000100001100000111100001011101001111100100100110101111101101001110011110211212212211111222212122211111211222112122121222111211122212112221212112111111111111111111", "positions_angstrom": [[8.595, 2.858, 5.168], [7.49, 2.323, 7.478], [4.572, 2.184, 7.762], [3.82, 2.975, 12.897], [8.938, 7.068, 8.419], [7.246, 3.088, 6.069], [4.482, 1.883, 6.173], [7.182, 4.684, 6.351], [7.8, 2.955, 11.616], [4.602, 0.074, 9.524], [0.291, 10.341, 7.832], [3.583, 8.041, 5.716], [9.866, 8.601, 6.126], [5.073, 6.066, 6.28], [10.054, 2.414, 5.77], [0.662, 6.12, 12.551], [9.992, 4.177, 11.42], [4.702, 1.675, 9.322], [3.547, 2.452, 10.191], [5.875, 2.416, 5.489], [7.478, 7.368, 6.318], [3.532, 6.531, 6.32], [8.811, 2.454, 8.4], [4.094, 6.566, 10.767], [6.568, 6.095, 6.854], [8.666, 3.791, 9.231], [2.394, 9.382, 10.371], [4.857, 2.058, 13.819], [2.935, 6.519, 7.84], [3.578, 5.302, 9.844], [10.207, 0.818, 5.432], [3.209, 9.513, 6.304], [1.78, 1.548, 11.936], [9.041, 0.839, 15.565], [4.085, 5.282, 14.426], [3.231, 9.549, 12.876], [9.049, 1.175, 9.318], [2.65, 5.409, 5.506], [6.499, 6.269, 8.476], [6.107, 1.99, 10.061], [4.184, 0.282, 5.928], [2.167, 3.931, 6.047], [1.042, 5.537, 9.737], [8.343, 9.506, 7.945], [10.048, 2.59, 7.38], [7.687, 6.773, 9.479], [3.897, 0.915, 14.42], [9.527, 10.202, 8.842], [7.96, 5.68, 10.668], [0.786, 3.398, 5.344], [2.833, 2.708, 11.608], [2.344, 8.693, 11.835], [9.658, 9.404, 10.217], [4.467, 7.883, 9.833], [0.788, 5.115, 11.302], [2.064, 4.099, 7.682], [3.687, 9.25, 9.406], [2.823, 7.152, 11.653], [1.741, 9.798, 5.708], [8.52, 4.148, 10.785], [8.673, 8.107, 7.15], [3.147, 9.31, 7.906], [2.026, 4.137, 11.776], [5.1, 6.069, 11.897], [8.266, 9.166, 11.062], [3.262, 2.797, 5.642], [2.335, 5.307, 8.752], [7.299, 8.183, 10.179], [7.565, 0.114, 11.367], [6.888, 1.602, 11.444], [7.144, 7.884, 17.378], [0.245, 10.005, 6.242], [4.084, 2.732, 22.583], [5.199, 1.048, 16.968], [5.717, 4.646, 16.837], [1.642, 2.731, 22.643], [9.365, 1.119, 18.579], [2.792, 4.48, 22.218], [9.292, 7.98, 20.629], [4.016, 9.416, 14.808], [0.203, 6.23, 21.119], [9.332, 9.735, 22.579], [5.331, 6.243, 18.914], [9.73, 0.632, 14.14], [3.336, 3.875, 16.478], [7.48, 0.964, 18.095], [8.415, 9.933, 16.162], [9.332, 2.735, 22.582], [6.89, 2.732, 22.636], [2.79, 0.98, 22.217], [6.571, 0.983, 20.818], [4.551, 8.767, 16.759], [8.038, 4.482, 22.21], [4.011, 4.462, 18.449], [1.642, 9.729, 22.642], [0.205, 2.732, 21.113], [9.294, 0.988, 20.625], [1.504, 2.82, 17.057], [3.866, 1.018, 18.522], [10.521, 10.065, 18.894], [2.695, 5.952, 18.542], [10.382, 2.896, 18.781], [2.791, 7.979, 22.219], [1.492, 2.661, 14.87], [7.111, 5.783, 17.744], [5.453, 6.233, 21.109], [6.567, 4.483, 20.819], [8.038, 7.981, 22.211], [4.815, 7.724, 14.014], [6.549, 2.586, 17.044], [4.044, 0.983, 20.631], [7.942, 4.017, 18.284], [6.891, 6.233, 22.635], [4.084, 9.735, 22.589], [0.906, 6.369, 17.518], [4.043, 7.986, 20.632], [3.86, 7.998, 18.494], [8.041, 0.983, 22.209], [1.32, 0.981, 20.827], [0.206, 9.73, 21.112], [0.968, 4.816, 16.274], [8.78, 7.812, 16.006], [5.294, 2.769, 18.884], [5.454, 2.732, 21.11], [2.696, 2.884, 18.717], [7.985, 2.044, 15.744], [6.056, 9.673, 15.021], [1.318, 4.483, 20.832], [1.644, 6.23, 22.65], [4.087, 6.233, 22.586], [2.762, 9.735, 18.82], [6.892, 9.733, 22.637], [2.284, 7.877, 17.234], [5.31, 9.723, 18.96], [9.289, 4.488, 20.626], [4.04, 4.486, 20.629], [9.332, 6.232, 22.59], [10.426, 8.127, 17.064], [1.319, 7.976, 20.83], [1.348, 9.664, 17.336], [5.453, 9.733, 21.113], [6.386, 9.783, 17.106], [7.385, 7.382, 14.469], [6.569, 7.983, 20.82], [2.355, 1.016, 17.115], [1.343, 0.489, 13.722], [9.413, 4.331, 19.018], [8.738, 5.967, 16.659], [10.302, 5.756, 18.969], [4.743, 6.323, 13.37], [9.865, 7.459, 14.322], [2.095, 4.544, 14.312], [6.195, 8.257, 14.402], [1.965, 9.651, 15.309], [5.952, 1.518, 12.763], [4.676, 4.266, 15.579], [0.897, 8.814, 12.527], [8.727, 8.296, 12.292], [10.297, 1.144, 16.672], [8.524, 7.535, 13.522], [0.158, 7.552, 13.003], [5.456, 2.985, 15.014]]}, "run_times": ["melt and quench of 2 cells with the learned potential PET-MAD, 64 runs (162 atoms): 1,854 to 4,591 s each on 4 vCPUs (AMD EPYC, Intel Xeon).", "r²SCAN relaxation, 128 runs (162 atoms): 320 to 6,192 s each on 16 vCPUs (AMD EPYC, Intel Xeon).", "HSE06 single point, 4 runs (162 atoms): 455 to 1,738 s each on 16 vCPUs (AMD EPYC, Intel Xeon)."]}